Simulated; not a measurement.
{"material": "amorphous Sn₄₀Ga₃₃Zn₂₇ oxide", "family": "amorphous oxide semiconductors", "design": {"base": "Sn", "second": "Zn", "second_percent": 27, "third": "Ga", "third_percent": 33, "fourth": null, "fourth_percent": 0}, "nominal_atomic_percent": {"Ga": 12.87, "O": 61.01, "Sn": 15.59, "Zn": 10.53}, "method": "One cell of this glass, which learned potentials quenched from the melt and DFT then relaxed. One cell's values scatter about the glass's. Springs kept the hot anions from pairing. So fast a quench leaves more disorder than a real glass has, and the composition may really crystallise or unmix. VASP then calculated the cells in r²SCAN+rVV10 at one k-point, without spin. A cell counts as relaxed if no force is over 0.15 eV/Å. A learned potential proposes how the ions follow a strain or a field, and directions in which it slides are pinned. That can leave one cell's modulus a fifth too high. The moduli are Voigt's averages, an upper bound. Neighbours are counted within 1.32 times the cation's usual distance to its three nearest anions, and their means are over the cations. The mean bond length averages each kind of bond's median. The formation energy is from the elements' crystals and molecules, whose runs had their own cutoff and k-meshes, with no correction. The electrons' responses are plain r²SCAN's. ε∞ is from our DFT code, by perturbation theory on a 3×3×3 mesh, with the cells as VASP had relaxed them. The ions' part of κ is VASP's, with Born charges from a finite field at one k-point. The spectrum is VASP's, of independent electrons on a 3×3×3 mesh, with the empty bands raised by HSE06's shift. Tauc's line is fitted where α is 30,000 to 200,000 per cm, and no gap is given where it ends well below the cells' lowest transitions. The index is at 633 nm, from our DFT code's ε∞, with that spectrum's dispersion.", "check_against_measurements": {"summary": "Against measurements on dense films and bulk glasses of oxides and oxynitrides, this method's mean error, and its root-mean-square error in a change, were: density 1% low and 5% (45 cases); Young's modulus 18% low and 21% (29 cases); index 1% high and 3% (34 cases); dielectric constant κ 3% low and 37% (76 cases); Tauc gap 13% low and 23% (31 cases, and 1 with no value). Over amorphous materials of all sorts, they were 1% high and 2% for 50 bond lengths, and 1% high and 13% for 53 coordination numbers. No formation energy or thermal conductivity was compared. Those cases had ε∞ from VASP's finite field at one k-point, so the index and κ with our DFT code's ε∞ haven't been compared with measurements.", "properties": {"density": {"bar": "met", "least_change_taken_as_resolved": "12%"}, "Young's modulus": {"bar": "missed, with an error in a change of 21% (23% among films), against a bar of 11% and 64% for predicting no change", "least_change_taken_as_resolved": "26%"}, "refractive index": {"bar": "missed, with an error in a change of 4.1% among films, against a bar of 3.5% and 19% for predicting no change", "least_change_taken_as_resolved": "7%"}, "dielectric constant κ": {"bar": "missed, with an error in a change of 37% (45% among films), against a bar of 15% and 90% for predicting no change", "least_change_taken_as_resolved": "57%"}, "mean bond length": {"bar": "missed, with an error in a change of 2.7% among films, against a bar of 2% and 22% for predicting no change", "least_change_taken_as_resolved": "4%"}, "mean coordination number": {"bar": "missed, with an error in a change of 13% (15% among films), against a bar of 10% and 69% for predicting no change", "least_change_taken_as_resolved": "17%"}}}, "atoms_in_the_cell": {"Ga": 12, "O": 61, "Sn": 16, "Zn": 11}, "density_g_per_cm3": 5.641, "youngs_modulus_gpa": 101.304, "mean_coordination": 4.949, "mean_bond_length_angstrom": 1.997, "formation_energy_ev_per_atom": -1.747, "static_dielectric_constant": 12.714, "refractive_index": 2.019, "bulk_modulus_gpa": 90.972, "shear_modulus_gpa": 38.536, "electronic_dielectric_constant": 3.895, "hse06_gap_between_levels_at_gamma_ev": 2.453, "failures": [], "structure_from_the_learned_potential": {"cubic_cell_side_angstrom": 11.093, "positions_angstrom": {"Ga": [[6.443, 2.754, 6.748], [10.149, 7.443, 5.103], [5.237, 5.78, 7.158], [1.817, 1.566, 4.328], [3.219, 9.468, 4.496], [7.704, 8.914, 2.965], [4.695, 2.253, 3.177], [4.297, 1.154, 8.442], [9.462, 3.068, 7.679], [7.71, 4.624, 9.357], [3.879, 9.117, 7.312], [2.365, 4.511, 0.878]], "O": [[0.323, 6.474, 9.02], [0.189, 8.83, 4.515], [8.135, 5.169, 2.872], [3.628, 9.6, 1.136], [8.895, 6.072, 9.615], [2.924, 7.99, 3.44], [4.15, 7.069, 0.642], [5.691, 3.564, 2.297], [5.308, 7.909, 7.41], [7.176, 1.883, 0.89], [1.462, 4.486, 10.357], [9.094, 2.367, 2.952], [0.61, 0.869, 2.676], [7.562, 1.577, 5.778], [6.881, 4.333, 11.072], [1.985, 5.207, 5.405], [6.499, 9.436, 4.393], [6.78, 9.901, 1.491], [10.467, 6.372, 6.561], [1.735, 3.021, 1.72], [2.311, 8.932, 6.067], [4.457, 10.056, 5.751], [5.238, 1.332, 6.871], [10.876, 6.021, 4.0], [9.571, 3.634, 9.442], [4.005, 4.266, 11.029], [7.263, 10.102, 6.833], [6.474, 7.498, 2.533], [9.812, 8.893, 9.799], [10.032, 1.272, 7.692], [9.402, 3.647, 5.875], [5.258, 4.072, 6.28], [10.647, 6.447, 0.751], [4.073, 1.523, 1.516], [3.351, 2.626, 4.358], [7.966, 7.505, 7.55], [1.447, 8.293, 10.846], [3.463, 5.333, 7.832], [10.131, 9.042, 6.973], [5.239, 2.154, 9.591], [1.845, 0.285, 10.812], [6.117, 5.582, 8.8], [10.301, 0.097, 5.155], [1.647, 0.774, 5.994], [2.026, 5.964, 1.961], [0.462, 3.524, 7.387], [0.469, 2.954, 4.305], [9.434, 8.34, 2.162], [2.731, 2.193, 8.413], [1.03, 10.683, 8.198], [8.429, 7.743, 4.588], [3.901, 10.483, 8.69], [0.707, 9.492, 1.794], [6.017, 6.457, 5.489], [6.486, 7.547, 10.712], [2.752, 11.038, 3.578], [7.606, 3.351, 7.988], [9.914, 3.926, 1.019], [5.872, 0.977, 3.69], [2.769, 8.25, 8.567], [8.624, 10.645, 3.127]], "Sn": [[7.899, 3.592, 1.719], [0.632, 10.002, 6.232], [10.521, 10.227, 3.247], [2.506, 7.873, 1.441], [2.169, 9.81, 9.644], [9.81, 7.46, 8.312], [0.061, 4.596, 5.63], [10.97, 2.802, 2.334], [6.938, 8.215, 5.974], [10.619, 5.077, 10.338], [0.96, 1.608, 7.727], [6.16, 0.076, 5.461], [5.372, 2.738, 0.341], [2.488, 0.205, 1.568], [10.545, 8.412, 0.436], [5.537, 8.481, 1.056]], "Zn": [[1.85, 6.35, 3.891], [2.061, 6.498, 8.345], [3.053, 3.959, 9.193], [5.396, 5.822, 10.736], [6.659, 7.631, 8.913], [7.171, 0.532, 2.237], [3.44, 4.039, 5.736], [9.244, 1.916, 4.862], [6.737, 6.059, 3.781], [9.652, 6.254, 2.412], [9.018, 10.833, 6.974]]}}, "structure_relaxed_by_dft": {"cubic_cell_side_angstrom": 10.926, "positions_angstrom": {"Ga": [[6.522, 2.744, 6.632], [10.09, 7.304, 4.889], [5.295, 5.727, 7.014], [1.98, 1.575, 4.533], [3.089, 9.425, 4.319], [7.387, 8.542, 2.688], [4.778, 2.34, 3.315], [4.302, 1.213, 8.284], [9.413, 2.923, 7.676], [7.679, 4.618, 9.322], [3.849, 9.007, 7.147], [2.461, 4.385, 0.984]], "O": [[0.414, 6.346, 8.827], [0.219, 8.775, 4.451], [8.068, 5.053, 3.012], [3.179, 9.797, 0.722], [8.9, 6.078, 9.643], [2.785, 8.007, 3.157], [3.472, 7.175, 0.383], [5.75, 3.72, 2.513], [5.276, 7.781, 7.185], [7.118, 1.859, 0.955], [1.611, 4.304, 10.264], [9.023, 2.191, 2.926], [0.348, 0.659, 1.882], [7.597, 1.507, 5.747], [6.945, 4.308, 0.109], [2.042, 5.096, 5.514], [6.542, 9.306, 4.299], [6.23, 9.738, 1.552], [10.35, 6.264, 6.4], [1.86, 2.75, 1.679], [2.292, 8.774, 5.936], [4.374, 10.007, 5.555], [5.349, 1.3, 6.826], [10.854, 5.868, 3.897], [9.508, 3.581, 9.449], [4.123, 4.4, 0.153], [7.209, 9.812, 6.86], [5.879, 7.275, 2.454], [9.177, 8.847, 9.402], [9.91, 1.1, 7.842], [9.315, 3.572, 5.846], [5.296, 4.0, 6.217], [10.861, 6.472, 0.717], [4.213, 1.672, 1.568], [3.446, 2.655, 4.511], [7.852, 7.165, 7.369], [0.964, 8.548, 10.53], [3.566, 5.244, 7.815], [9.976, 8.901, 6.862], [4.894, 2.407, 9.524], [1.937, 0.793, 10.216], [6.12, 5.555, 8.731], [10.379, 0.264, 4.852], [1.665, 0.763, 6.132], [2.046, 5.686, 2.147], [0.433, 3.337, 7.395], [0.593, 2.829, 4.195], [8.541, 7.568, 1.499], [2.871, 2.383, 7.868], [1.033, 10.37, 8.159], [8.4, 7.62, 4.326], [3.948, 10.387, 8.535], [0.134, 8.762, 1.891], [5.949, 6.291, 5.267], [5.87, 7.734, 10.425], [2.438, 0.091, 3.412], [7.577, 3.269, 8.004], [9.941, 3.996, 1.159], [5.905, 0.992, 3.714], [2.871, 8.152, 8.524], [8.571, 10.135, 2.514]], "Sn": [[7.907, 3.533, 1.817], [0.616, 9.906, 6.161], [10.405, 10.17, 3.136], [1.756, 7.583, 1.324], [2.307, 9.726, 9.641], [9.703, 7.262, 8.082], [0.134, 4.488, 5.579], [10.872, 2.62, 2.285], [6.944, 7.977, 5.758], [10.648, 4.995, 10.213], [1.051, 1.482, 8.012], [6.206, 0.027, 5.459], [5.446, 2.862, 0.417], [2.422, 0.719, 1.296], [9.886, 8.26, 0.235], [4.9, 8.414, 1.09]], "Zn": [[2.081, 6.262, 4.0], [2.169, 6.444, 8.191], [3.313, 3.839, 9.173], [5.047, 5.989, 10.372], [6.621, 7.709, 8.755], [7.046, 0.41, 2.214], [3.358, 3.777, 6.204], [9.234, 1.863, 4.87], [6.258, 5.648, 3.455], [9.572, 6.065, 2.345], [8.86, 10.346, 7.758]]}}, "run_times": ["r²SCAN response to a field in our DFT code, 4 runs (100 to 103 atoms): 27 to 31 s each on one H100."]}